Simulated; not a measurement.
{"formula": "Nb6RuZn", "space_group": "Pm-3", "property": "plasma frequency and Fermi velocity", "method": {"name": "r²SCAN", "program": "The DFT code and BoltzTraP2 26.3.1", "known_error": "In our tests on 28 metals, its plasma frequencies missed the measured ones by 13% in the median and were mostly too high, most of all in the magnets Fe and FeSn, at 1.7 and 2.6 times the measured."}, "notes": ["BoltzTraP2 interpolated the bands from 589 irreducible k-points. The sums over the Fermi surface are at 300 K, without spin–orbit coupling. The plasma frequency is Drude's, unscreened. All electrons are taken to have one mean free path λ, which isn't calculated. Correlations that make electrons heavier are left out."], "structure": {"cell": {"a": 5.141}, "sites": [["Nb", "6f", 0.2455, 0, 0.5], ["Ru", "1a", 0, 0, 0], ["Zn", "1b", 0.5, 0.5, 0.5]], "relaxed_in": "r²SCAN", "starting_structure": "a calculated one, made by putting other elements into a structure from the Materials Project or the Crystallography Open Database and relaxing it with the learned potential PET-OMat"}, "values": {"plasma_frequency_eV": 3.77, "rms_fermi_velocity_1e5_m_per_s": 4.26, "resistivity_times_mean_free_path_1e-16_ohm_m2": 15.6}, "ground_state": {"method": "r²SCAN", "program": "dft", "energy_above_hull_meV_per_atom": 12, "magnetic_order": "none"}, "notes_on_the_results": {"notes": ["On their own k-mesh, these sums have 0.51 states per eV and atom at the Fermi level."]}, "run_times": {"this_property": ["r²SCAN single point with band energies, 2 runs (8 atoms, 432 k-points): 10 s (bands at 45 k-points) and 17 s (bands at 90 k-points) on 4 vCPUs (Intel Xeon).", "r²SCAN single point with band energies, 5 runs (8 atoms, 432 k-points): from 7 s (bands at 238 k-points) to 24 s (bands at 589 k-points) on 16 vCPUs (Intel Xeon), summing to 81 s.", "BoltzTraP2, band interpolation and Boltzmann transport, 4 runs (8 atoms, 4 bands): from 3 s (90 irreducible k-points) to 8 s (589 irreducible k-points) on 4 vCPUs (AMD EPYC), summing to 19 s.", "Together these used 25 vCPU-minutes."]}}